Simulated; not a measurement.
{"formula": "SmAlO3", "space_group": "Pnma", "property": "the elastic constants, and the bulk, shear and Young's moduli", "method": {"name": "small strains, starting from the crystal as relaxed in rev-vdW-DF2", "program": "VASP 6.6.1", "run_in": "rev-vdW-DF2", "as_run": ["VASP strained the relaxed crystal, in rev-vdW-DF2."], "in_general": "The cell is strained slightly along each independent direction, its atoms are relaxed, and the elastic constants are read from the stresses, in the ground state's own method and magnetic order. The moduli are Hill's means for a dense polycrystal at 0 K. They say how a perfect crystal gives at first, and nothing of when it yields or breaks. Our DFT code, VASP or ABINIT gives the forces and stresses, and our own scripts fit the constants to them. Outside our DFT code they also relax the atoms, and they correct VASP's stress for its cutoff.", "caveats": ["Our PAW files hold the 4f electrons of Sm in the core, as those of a trivalent ion, so its 4f moments and levels are left out unless a method treats that shell by name."]}, "notes": ["VASP strained the relaxed crystal, in rev-vdW-DF2."], "structure": {"cell": {"a": 5.313, "b": 7.495, "c": 5.298}, "sites": [["Sm", "4c", 0.0318, 0.25, 0.4924], ["Al", "4a", 0, 0, 0], ["O", "4c", 0.4888, 0.25, 0.5694], ["O", "8d", 0.2206, 0.5371, 0.7213]], "relaxed_in": "rev-vdW-DF2", "starting_structure": "a measured one from the Crystallography Open Database"}, "values": {"bulk_modulus_in_GPa": 189, "shear_modulus_in_GPa": 117, "Young's_modulus_in_GPa": 291}, "notes_on_the_results": {"notes": ["Elastic constants in GPa (atoms relaxed under strains of about 1%, x along a and y in the plane of a and b): C₁₁ = 294, C₁₂ = 103, C₁₃ = 112, C₂₂ = 322, C₂₃ = 147, C₃₃ = 380, C₄₄ = 141, C₅₅ = 98.4, C₆₆ = 143.", "A polycrystal, by Hill's mean: bulk modulus 189 GPa, shear modulus 117 GPa, Young's modulus 291 GPa, Poisson's ratio 0.24."]}, "run_times": {"this_calculation": ["The learned potential PET-OMat, finite-difference Hessian to precondition DFT's relaxation, 7 runs (20 atoms): 10 to 17 s each on 4 vCPUs, summing to 95 s.", "VASP, rev-vdW-DF2 relaxation in a fixed cell for the elastic constants, 7 runs (20 atoms, 96 k-points): from 2.1 min (2 steps) to 4.2 min (3 steps) on 32 vCPUs, summing to 21 min.", "Together these used 11 vCPU-hours."]}}